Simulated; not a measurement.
{"property": "core-level binding energies and their shifts (XPS)", "surface": "Si₀.₅Ge₀.₅(100)-(2×1), with one H on each dimer atom", "series": ["Core levels after adsorption of CHx on Si₀.₅Ge₀.₅(100)-(2×1), with one H on each dimer atom, changing the number of H"], "slab": "The slab was cut from the bulk crystal, with 7 atomic layers and an H-capped back. The lowest 2 layers and their H are held. Here its cell has 28 Si, 28 Ge, 26 H and C in all, on 1.22 nm², which makes 0.82 of the added species per nm². The alloy is one random arrangement, with each layer half Ge and every dimer Si–Ge, whereas Ge gathers at a real face.", "definition": "A binding energy is the energy that takes one electron out of that atom's core shell, with the other electrons relaxed and the nuclei held, as in the main line of an X-ray photoelectron spectrum (XPS). It counts from the clean face's vacuum level, with the substrate's own lines held where they are on the clean face, as spectra are aligned in practice. A measured spectrum counts from the sample's Fermi level, and so lies several eV lower, so it's the distances between the lines here, the substrate's included, that compare with one. A shift is this line less the other, so that a positive one is a higher binding energy. Its initial-state part is the change in the depth of the shell's Kohn–Sham level without a hole, and its final-state part is the rest, which is negative where the hole is better screened. Satellites, multiplets and vibrations are left out.", "method": "Plane-wave PAW DFT in VASP 6.6.1, in r²SCAN, HSE06 and PBEsol, all on that one structure, with a cutoff of 450 eV, real-space projectors, Gaussian smearing of 0.05 eV, a shifted 2×2 mesh, and the Coulomb kernel cut off across the vacuum. The PAW files are Si_GW, Ge_d, H and C. Each energy is the difference of two self-consistent total energies, with and without the hole (ΔSCF). The hole is spherical and has no spin, and the rest of the core is frozen. The runs have no spin. The electron leaves the slab. Our own classical correction turns the thin slab, with a hole in every cell, into a thick solid with one hole. It treats the hole as a charge in a layered dielectric (after Komsa and Pasquarello, Phys. Rev. Lett. 110, 095505, 2013), whose permittivity is the slab's own answer to a field in r²SCAN. With a hole the bands' fillings are held, with few or no empty bands, so VASP's warnings of too few bands and of their order are expected. The energy is minimised until a step gains under 3 meV, or for at most 16 steps (twice, if those still gain over 30), in PBEsol from the ground state's orbitals, and then in each other functional from the last one's. That aims at the state which grows out of the ground state, though where the hole pulls an empty level down, electrons can drift into it. Ge's 3d shell is in the valence, so a hole in its 3p shell stands in for one in 3d. HSE06 took one point of that mesh, plus r²SCAN's change from there to the whole mesh. Charges are Bader's, from critic2, and count the hole's own. They're only a rough guide to a shift, since a hole makes its atom's basin swell, and the border between two atoms of one element moves easily. So a species' gain of Bader electrons overstates what the hole draws from the slab, most of all where its atom is bonded to the surface. A bond here is a distance within about 0.4 Å of the sum of two covalent radii.", "scale": "The calculation gives only differences, so each functional is made to match one measured line of each element, which no shift depends on: C 1s at 290.84 eV in CH4 gas (as given by Wang and Chong, 2025); Si 2p3/2 at 107.1 eV in SiH4 gas (our estimate from the 107.3 eV that Ozaki et al., 2016 give for Si 2p, which we take for the doublet's centre); Ge 3d5/2 at 36.85 eV in GeH4 gas (our estimate from the unresolved doublet's 36.9 eV in Perry and Jolly, 1973, on a later calibration).", "known_errors": "Our lab check was on bare and ended faces of Si, Ge, diamond and SiC, small organic molecules on Si and Ge, and bare III–V faces. r²SCAN missed 31 measured shifts between two lines of one element in one sample by 0.12 eV on average, or 25% of their mean size (HSE06 by 0.12 eV and PBEsol by 0.14 eV), and by 0.6 at most, and had the right sign in 24 of the 25 of 0.2 eV or more. It missed 6 distances between lines of unlike elements by 0.17 eV on average, or 0.06% (HSE06 by 0.16 eV and PBEsol by 0.24 eV), and by 0.3 at most. In a change of those from one species or surface to another it missed by 0.23 eV, or 25% of the changes' mean size. That met our own marks. On the molecules by which we chose the PAW files, r²SCAN's shifts differed on average from those of all-electron PySCF, whose whole core relaxes, by 0.05 eV for C (1%; 10 molecules; 0.03 eV in the final-state part alone), 0.18 eV for Si (7%; 6 molecules; 0.11 eV in the final-state part alone) and 0.04 eV for Ge (1%; 5 molecules; 0.10 eV in the final-state part alone). In tests on a few insulators and semiconductors, a line moved by 0.03 eV on average and 0.16 at most with the holes twice as far apart, at the same coverage (21 holes, in PBEsol); by 0.03 eV on average and 0.10 at most with a thicker slab (9 holes, in PBEsol); by 0.01 eV on average and 0.08 at most with a finer k-mesh (15 holes, in PBEsol); by 0.03 eV on average and 0.13 at most with a cutoff of 600 eV and exact projectors (9 holes, in r²SCAN). Between our thin slabs of one compound, the distance of the substrate's own lines from each other varies by up to about 0.4 eV (0.7 in SrTiO₃). No shift of a surface species from a free molecule was checked against measurements, and such a one also has the error of the face's vacuum level. The lines are for this coverage, and include the field of the species in the other cells. In three PBEsol tests outside metals, a quarter of the coverage moved a line by 0.14 to 0.37 eV, or 14 to 27% of the species' change to the vacuum level. A line also depends on its structure: bonds 0.02 Å shorter moved one molecule's Hf 4f by 0.22 eV.", "substrate": {"about": "Its own lines are of a hole on one atom near the clean slab's middle, which is only 4 Å under its outermost atoms, moved by their initial-state shifts to the mean of that element's atoms there.", "binding_energy_eV": {"Si 2p3/2": {"r²SCAN": 103.95, "HSE06": 104.0, "PBEsol": 104.08}, "Ge 3d5/2": {"r²SCAN": 33.63, "HSE06": 33.68, "PBEsol": 33.69}}, "standard_deviation_of_those_atoms'_levels_in_r²SCAN_eV": {"Si": 0.18, "Ge": 0.12}, "electronic_permittivity_in_the_slab's_middle_in_r²SCAN": 12.6, "change_of_the_vacuum_level_from_the_clean_face's_in_r²SCAN_eV": -0.13}, "lines": [{"line": "C 1s", "atom": "C1", "which_is": "C in CH2, bonded to 2 H, and to Si and Ge of the surface", "atoms_like_it_with_itself": 1, "bond_lengths_ang": {"H": [1.1, 1.1], "surface Si": [1.89], "surface Ge": [1.99]}, "height_over_the_clean_face's_outermost_heavy_atom_ang": 1.0, "binding_energy_eV": {"r²SCAN": 288.36, "HSE06": 288.39, "PBEsol": 288.45}, "shifts": [{"from": "free CH4's C bonded to 4 H", "eV": {"r²SCAN": -2.48, "HSE06": -2.45, "PBEsol": -2.39}, "initial-state_part_in_r²SCAN_eV": 1.08, "final-state_part_in_r²SCAN_eV": -3.56}], "in_r²SCAN": {"bader_charge_without_and_with_the_hole_e": [-1.01, -1.49], "species'_gain_of_bader_electrons_with_the_hole": 0.6, "correction_for_the_hole's_images_already_included_eV": 2.4}}, {"line": "Si 2p3/2", "atom": "Si2", "which_is": "surface Si bonded to H, Si and Ge, and to C of the species", "atoms_like_it_with_itself": 1, "bond_lengths_ang": {"H": [1.5], "Si": [2.36], "Ge": [2.39], "species C": [1.89]}, "height_over_the_clean_face's_outermost_heavy_atom_ang": 0.0, "binding_energy_eV": {"r²SCAN": 104.38, "HSE06": 104.42, "PBEsol": 104.42}, "shifts": [{"from": "the substrate's own line", "eV": {"r²SCAN": 0.43, "HSE06": 0.41, "PBEsol": 0.34}, "initial-state_part_in_r²SCAN_eV": -0.05, "final-state_part_in_r²SCAN_eV": 0.48}], "in_r²SCAN": {"bader_charge_without_and_with_the_hole_e": [1.45, 0.27], "correction_for_the_hole's_images_already_included_eV": 2.26}}, {"line": "Ge 3d5/2", "atom": "Ge3", "which_is": "surface Ge bonded to H, Si and Ge, and to C of the species", "atoms_like_it_with_itself": 1, "bond_lengths_ang": {"H": [1.54], "Si": [2.4], "Ge": [2.44], "species C": [1.99]}, "height_over_the_clean_face's_outermost_heavy_atom_ang": 0.1, "binding_energy_eV": {"r²SCAN": 34.08, "HSE06": 34.13, "PBEsol": 34.09}, "shifts": [{"from": "the substrate's own line", "eV": {"r²SCAN": 0.45, "HSE06": 0.44, "PBEsol": 0.4}, "initial-state_part_in_r²SCAN_eV": 0.09, "final-state_part_in_r²SCAN_eV": 0.36}], "in_r²SCAN": {"bader_charge_without_and_with_the_hole_e": [0.57, 0.22], "correction_for_the_hole's_images_already_included_eV": 2.27}}, {"line": "Ge 3d5/2", "atom": "Ge4", "which_is": "surface Ge bonded to 2 Ge", "atoms_like_it_with_itself": 1, "bond_lengths_ang": {"Ge": [2.51, 2.52]}, "height_over_the_clean_face's_outermost_heavy_atom_ang": 0.4, "binding_energy_eV": {"r²SCAN": 33.75, "HSE06": 33.96, "PBEsol": 33.79}, "shifts": [{"from": "the substrate's own line", "eV": {"r²SCAN": 0.11, "HSE06": 0.28, "PBEsol": 0.1}, "initial-state_part_in_r²SCAN_eV": 0.13, "final-state_part_in_r²SCAN_eV": -0.02}], "in_r²SCAN": {"bader_charge_without_and_with_the_hole_e": [0.26, 0.09], "correction_for_the_hole's_images_already_included_eV": 2.17}}, {"line": "Si 2p3/2", "atom": "Si5", "which_is": "surface Si bonded to 2 H and 2 Si", "atoms_like_it_with_itself": 1, "bond_lengths_ang": {"H": [1.49, 1.58], "Si": [2.34, 2.36]}, "height_over_the_clean_face's_outermost_heavy_atom_ang": -0.1, "binding_energy_eV": {"r²SCAN": 104.57, "HSE06": 104.68, "PBEsol": 104.57}, "shifts": [{"from": "the substrate's own line", "eV": {"r²SCAN": 0.61, "HSE06": 0.68, "PBEsol": 0.49}, "initial-state_part_in_r²SCAN_eV": 0.32, "final-state_part_in_r²SCAN_eV": 0.29}], "in_r²SCAN": {"bader_charge_without_and_with_the_hole_e": [0.94, -0.15], "correction_for_the_hole's_images_already_included_eV": 2.22}}], "agreement_of_the_functionals": {"shifts_whose_sign_they_agree_on": 5, "shifts_whose_sign_they_disagree_on": 0, "their_mean_span": "0.12 eV, or 15% of the shifts' mean size"}, "clean_face's_top_atoms'_binding_energies_in_r²SCAN_eV": ["Ge bonded to H, 2 Ge and Si, 0.0 Å deep: 33.85", "Si bonded to H and 3 Ge, 0.0 Å deep: 104.17", "Ge bonded to H, 2 Si and Ge, 0.0 Å deep: 33.84", "Ge bonded to H and 3 Si, 0.0 Å deep: 33.86", "Si bonded to H, Si and 2 Ge, 0.1 Å deep: 104.14", "Si bonded to H, 2 Si and Ge, 0.1 Å deep: 104.13", "Ge bonded to Si and 3 Ge, 1.2 Å deep: 33.63", "Si bonded to Si and 3 Ge, 1.3 Å deep: 103.95"], "structure": {"about": "In Å, with z along the outward normal. The atoms with lines are numbered, and the rest of the species and the slab's nearest atoms follow.", "cell_ang": [[11.067, 0.0, 0.0], [0.0, 11.067, 0.0], [0.0, 0.0, 21.0]], "atoms": ["C1 0.00 0.00 0.00", "Si2 1.13 -1.19 -0.93", "Ge3 -1.28 1.23 -0.91", "Ge4 4.18 -4.27 -0.56", "Si5 6.61 -6.72 -1.07", "H 0.63 0.65 0.61", "H -0.61 -0.59 0.70", "H 7.09 -7.13 0.29", "H 1.94 -1.96 0.07", "H -2.00 1.97 0.23", "H 5.53 -5.63 -0.70", "Si 5.41 -8.35 -2.25", "Si 2.66 -0.04 -2.31", "Si 8.21 -5.56 -2.33", "Ge -0.10 -2.80 -2.21", "Si -0.14 2.81 -2.30", "Ge -2.95 0.00 -2.21", "Ge 2.65 -5.47 -2.15", "Ge 5.33 -2.79 -2.23", "H 4.10 -9.85 0.41", "H 1.04 -6.86 0.36"]}, "run_times": ["the ground state of a slab in VASP, in PBEsol and then r²SCAN, with its answer to a field (83 atoms): 874 s on 16 vCPUs (AMD EPYC).", "the ground state of a slab in VASP, in PBEsol and then r²SCAN and then HSE06 (83 atoms): 883 s on 16 vCPUs (Intel Xeon).", "a core hole of a slab in VASP, in PBEsol and then r²SCAN, 5 runs (83 atoms): 287 to 468 s each on 16 vCPUs (AMD EPYC, Intel Xeon).", "a core hole of a slab in VASP, in PBEsol and then r²SCAN and then HSE06, 5 runs (83 atoms): 656 to 1,102 s each on 16 vCPUs (AMD EPYC, Intel Xeon)."]}